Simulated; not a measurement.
{"formula": "LuPdAl", "space_group": "P-62m", "property": "electric field gradients and quadrupole couplings", "method": {"name": "r²SCAN", "program": "dft", "known_error": "In our tests on 74 crystals, 83 quadrupole couplings of various elements lay typically 10% from the measured ones, and within 25% four times in five, though small ones can be far off."}, "notes": ["Spin–orbit coupling is left out, which can move the gradients at and beside Lu. In our tests it moved some heavy elements' by next to nothing, and Bi's in Bi₂Se₃ by over half."], "caution": "Some of these results are doubtful; see the notes after them.", "values": {"sites": null}, "structure": {"cell": {"a": 7.106, "c": 3.89}, "sites": [["Lu", "3f", 0.4146, 0, 0], ["Pd", "1a", 0, 0, 0], ["Pd", "2d", "1/3", "2/3", 0.5], ["Al", "3g", 0.7575, 0, 0.5]], "relaxed_in": "r²SCAN", "starting_structure": "a calculated one from the Materials Project"}, "ground_state": {"method": "r²SCAN", "program": "dft", "energy_above_hull_meV_per_atom": 16, "magnetic_order": "none"}, "notes_on_the_results": {"notes": ["The gradients are for atoms at rest. Vzz is the tensor's principal value of largest size, in 10²¹ V/m², and η its asymmetry. C_Q is the size of eQVzz/h, for ²⁷Al, which has spin 5/2 and Q = +146.6 mb (Stone, IAEA, INDC(NDS)-0833, 2021). A site's number counts its element's sites in the structure's order. None is given as a value, since a gradient at Al didn't settle.", "The gradient at Al didn't settle, since its Vzz of about +0.07 changes by 0.15 on a coarser mesh of k-points.", "Vzz at other sites: Lu +4.53, Pd1 +2.14, Pd2 +12.1. Vzz at Pd1 is unsure, since it changes much with the k-points.", "At another element's site that isn't called unsure, a coarser mesh of k-points may change the gradient by up to a quarter, or by 0.04 × 10²¹ V/m² where it is small.", "The remaining notes are on the crystal's structure and ground state.", "The crystal lies 16 meV per atom above another structure of this formula, one built by analogy with a form of TmPdAl, in space group Pnma."]}, "run_times": {"this_property": ["r²SCAN single point with electric field gradients (9 atoms, 3,024 k-points): 24 s on 16 vCPUs (AMD EPYC).", "r²SCAN single point with electric field gradients (9 atoms, 1,296 k-points): 45 s on 4 vCPUs (AMD EPYC).", "Together these used 9.4 vCPU-minutes."]}}